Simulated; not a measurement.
{"material": "Dy on AlAs(110)", "family": "semiconductors under one contact", "design": {"semiconductor": "AlAs", "face": "(110)", "contact": "Dy"}, "name": "Dy on AlAs(110)", "semiconductor": "AlAs", "semiconductor_face": "(110)", "contact": "Dy", "contact_structure": "hcp", "contact_space_group": "P6_3/mmc", "spin": "none, so any magnetic order is left out", "terminating_element": null, "segregated_element": null, "method": "Periodic cells of alternating semiconductor and contact, each with two interfaces and its own orientation of the contact, which takes the strain. The learned potential PET-MAD chose each cell's endings and arrangement. Our DFT code then relaxed all but the semiconductor's middle in r²SCAN (PAW, 480 eV). A barrier joins r²SCAN's Fermi level to the bulk's HSE06 band edges through the electrostatic potential in that middle, with spin–orbit coupling in the valence edge. It and the interface energy are means of the cell's two interfaces. The interface energy is against the bulk semiconductor and the strained contact, whose strain energy is the learned potential's, at the chemical potentials given, which are in the middle of any range that is left free, and against the pure element for any added atoms. That with no reservoir has each cell at the potentials that favour it least, of those that the two crystals allow. A relaxation has settled once its forces are under 0.12 eV/Å and the next step promises under 0.03 eV, or once they are under 0.35 eV/Å and two steps have gained under 0.03 eV.", "check_against_measurements": {"summary": "The calculated electron barriers were compared with 84 published values, for cleanly laid metals and a few silicides on 16 semiconductors, and their difference between two semiconductors under one contact was 0.42 eV off (root mean square), or 0.38 eV without two partly finished cases. Diamond, SiC, GaN and ZnO were then set aside, as their barriers had been 0.6 to 1.2 eV off in separate checks of changing the contact, and on the other eleven it was 0.30 eV off, against 0.58 eV for predicting none, with barriers that were 0.16 eV too low on average, and nearly 0.4 eV on ZnS, ZnTe and CdTe. The difference between two contacts on one III–V crystal was worse than predicting none, and so was that between two nitrides or other such compounds on Si or Ge. On Ge, counting a later comparison, six of the seven contacts that were calculated under 0.35 eV measure 0.49 to 0.60. The ordered alloys, InAs, GaSb, AlSb, AlP, BP, BAs, BeTe, CdSe, the polar faces of CdS, compound contacts on any of these but Si and Ge, hole barriers, interface energies and the effect of changing the face are unchecked.", "properties": {"electron barrier": {"bar": "missed, with an error in a change of 0.42 eV, against a bar of 0.40 and 1.50 for predicting no change, once two partly finished cases are counted", "least_change_taken_as_resolved": "0.45 eV"}}, "failed": {"a barrier's change between two contacts on one III–V crystal": "an error in a change of 0.22 eV, against a bar of 0.40 and 0.17 for predicting no change", "a barrier's change between two nitrides or other such compounds on Si or Ge": "an error in a change of 0.36 eV, against a bar of 0.40 and 0.26 for predicting no change"}}, "known_limit": "Where our DFT code holds a lanthanide's 4f shell in the core, it uses pslibrary's PAW files with an added f projector. That projector was set by agreement with VASP, so a repeat in VASP isn't wholly independent.", "notes": ["arsenic's chemical potential is against its layers as r²SCAN relaxed them, which lie much further apart than in grey arsenic", "the 4f electrons of Dy are held in the core, as for a trivalent atom", "every interface is clean and at 0 K; the search lets the outer 3 to 4 Å of each crystal mix, which for a reactive metal can take up most or all of the contact, as that may be only 11 Å thick", "the search is short and can miss the lowest arrangement, and the barriers have no image lowering or band bending", "the k-mesh is shifted to leave out the zone's centre, so states at a band's very edge aren't sampled; a negative barrier means that the Fermi level lies in the band, and its size is rough", "VASP supplied the band edges' small steps from the k-mesh to the true extrema, and the spin–orbit shift", "the learned potential was given Y in place of Dy"], "caution": "Some of these results are doubtful; see the notes after them.", "electron_barrier_eV": 0.81, "hole_barrier_eV": 1.18, "hse06_band_gap_eV": 1.99, "interface_energy_J_per_m2": -3.2, "interface_energy_with_no_reservoir_J_per_m2": -2.65, "values_are": "means over the cells", "cells_without_a_result": 0, "barrier_standard_error_eV": 0.14, "barrier_standard_error_is": "from the 0.14 eV by which such a contact's cells usually scatter", "chemical_potentials_against_the_elements_eV": {"Al": -0.63, "As": -0.63, "Dy": 0.0}, "cells": [{"contact_face": "(10-11)", "contact_strains_percent": [4.6, -6.5], "area_angstrom2": 45.6, "formula": "Al27As32Dy19", "electron_barrier_eV": 0.81, "hole_barrier_eV": 1.18, "interface_energy_J_per_m2": -3.2, "rough_electron_barriers_at_the_semiconductors_upper_and_lower_faces_from_the_field_in_its_middle_eV": [0.95, 0.67], "k_mesh": [4, 4, 1], "largest_force_eV_per_angstrom": 0.093, "relaxation_settled": true, "thickest_mixed_layer_angstrom": 6.4, "contact_atoms": 19, "contact_atoms_over_3.6_angstrom_from_the_semiconductors": 0, "structure_from_the_learned_potential": {"lattice_angstrom": [[4.014, 5.676, 0.0], [-4.014, 5.676, 0.0], [4.568, 1.222, 42.437]], "species": ["Dy", "Dy", "As", "As", "Dy", "Dy", "Dy", "As", "Al", "Dy", "As", "Dy", "As", "As", "As", "Al", "Al", "Al", "Al", "As", "As", "Al", "As", "Al", "As", "Al", "As", "Al", "As", "Al", "As", "Al", "As", "Al", "As", "Al", "As", "Al", "As", "Al", "As", "Al", "As", "Al", "As", "Al", "As", "Al", "As", "As", "As", "Al", "Al", "Al", "Al", "As", "As", "As", "Al", "As", "Dy", "Dy", "Dy", "Al", "Al", "Al", "As", "Dy", "Dy", "Dy", "Dy", "As", "As", "Dy", "Dy", "Dy", "Dy", "Dy"], "cartesian_positions_angstrom": [[-1.748, 3.66, -18.415], [-0.047, 7.245, -16.645], [0.074, 4.451, -16.417], [-3.845, 4.533, -16.696], [-3.718, 7.312, -16.22], [-1.862, 10.165, -14.525], [-1.984, 4.453, -14.453], [2.001, 7.312, -14.605], [2.032, 3.52, -11.64], [0.004, 7.287, -12.661], [0.199, 10.139, -12.144], [-0.061, 1.638, -12.553], [-0.061, 4.475, -12.201], [2.032, 7.146, -10.222], [-1.993, 7.158, -10.076], [-0.032, 11.294, -9.954], [0.073, 5.639, -9.977], [2.024, 8.441, -8.092], [-2.01, 8.515, -8.004], [0.033, 9.879, -7.998], [-0.021, 4.224, -8.019], [0.0, 0.0, -6.021], [-2.007, 7.095, -6.021], [0.0, 5.676, -6.021], [2.007, 7.095, -6.021], [2.007, 2.838, -4.014], [0.0, 9.934, -4.014], [2.007, 8.514, -4.014], [0.0, 4.257, -4.014], [0.0, 0.0, -2.007], [-2.007, 7.095, -2.007], [0.0, 5.676, -2.007], [2.007, 7.095, -2.007], [-2.007, 8.514, 0.0], [0.0, 9.934, 0.0], [-2.007, 2.838, 0.0], [0.0, 4.257, 0.0], [0.0, 0.0, 2.007], [-2.007, 7.095, 2.007], [0.0, 5.676, 2.007], [2.007, 7.095, 2.007], [2.007, 2.838, 4.014], [0.0, 9.934, 4.014], [-2.007, 2.838, 4.014], [0.0, 4.257, 4.014], [0.0, 0.0, 6.021], [-2.007, 7.095, 6.021], [0.0, 5.676, 6.021], [2.007, 7.095, 6.021], [0.009, 4.207, 7.988], [-0.012, 9.932, 8.029], [1.985, 8.505, 8.044], [-1.989, 8.48, 8.047], [-0.117, 5.641, 9.935], [0.04, 11.356, 10.03], [1.969, 7.058, 10.1], [-2.041, 7.168, 10.091], [0.071, 10.051, 12.078], [-1.822, 2.831, 12.113], [-0.086, 4.528, 12.143], [-0.632, 7.415, 12.542], [1.95, 4.787, 14.013], [-2.226, 4.877, 14.239], [2.016, 7.618, 14.889], [-2.245, 7.701, 15.129], [-0.156, 3.492, 15.987], [-0.125, 9.13, 16.017], [-0.136, 6.291, 16.864], [-0.156, 0.552, 16.929], [1.868, 3.39, 18.197], [-2.163, 3.379, 18.226], [-2.211, 6.29, 18.974], [1.877, 6.243, 18.893], [-0.141, 5.532, 20.609], [1.62, 2.365, 21.835], [3.845, 5.281, 20.731], [-1.46, 5.421, 23.962], [1.311, 7.814, 22.877]]}, "structure_relaxed_in_r2scan": {"lattice_angstrom": [[4.014, 5.676, 0.0], [-4.014, 5.676, 0.0], [3.884, 0.917, 42.005]], "species": ["Dy", "Dy", "As", "As", "Dy", "Dy", "Dy", "As", "Al", "Dy", "As", "Dy", "As", "As", "As", "Al", "Al", "Al", "Al", "As", "As", "Al", "As", "Al", "As", "Al", "As", "Al", "As", "Al", "As", "Al", "As", "Al", "As", "Al", "As", "Al", "As", "Al", "As", "Al", "As", "Al", "As", "Al", "As", "Al", "As", "As", "As", "Al", "Al", "Al", "Al", "As", "As", "As", "Al", "As", "Dy", "Dy", "Dy", "Al", "Al", "Al", "As", "Dy", "Dy", "Dy", "Dy", "As", "As", "Dy", "Dy", "Dy", "Dy", "Dy"], "cartesian_positions_angstrom": [[-1.988, 4.262, -18.257], [0.103, 7.229, -16.761], [0.039, 4.399, -16.318], [-4.01, 4.395, -16.315], [-4.072, 7.226, -16.728], [-1.988, 10.152, -14.316], [-1.988, 4.41, -14.403], [2.016, 7.284, -14.504], [2.02, 3.627, -11.147], [0.005, 7.289, -12.489], [0.113, 10.138, -12.218], [0.016, 1.609, -12.487], [-0.08, 4.46, -12.218], [2.015, 7.283, -10.265], [-1.999, 7.02, -10.133], [-0.333, 11.152, -9.995], [0.333, 5.488, -9.995], [2.014, 8.477, -8.086], [-2.0, 8.453, -8.093], [0.01, 9.879, -7.973], [0.004, 4.205, -7.977], [0.0, 0.0, -6.021], [-2.007, 7.095, -6.021], [0.0, 5.676, -6.021], [2.007, 7.095, -6.021], [2.007, 2.838, -4.014], [0.0, 9.934, -4.014], [2.007, 8.514, -4.014], [0.0, 4.257, -4.014], [0.0, 0.0, -2.007], [-2.007, 7.095, -2.007], [0.0, 5.676, -2.007], [2.007, 7.095, -2.007], [-2.007, 8.514, 0.0], [0.0, 9.934, 0.0], [-2.007, 2.838, 0.0], [0.0, 4.257, 0.0], [0.0, 0.0, 2.007], [-2.007, 7.095, 2.007], [0.0, 5.676, 2.007], [2.007, 7.095, 2.007], [2.007, 2.838, 4.014], [0.0, 9.934, 4.014], [-2.007, 2.838, 4.014], [0.0, 4.257, 4.014], [0.0, 0.0, 6.021], [-2.007, 7.095, 6.021], [0.0, 5.676, 6.021], [2.007, 7.095, 6.021], [0.021, 4.22, 7.995], [0.001, 9.957, 8.036], [1.996, 8.524, 8.045], [-1.972, 8.496, 8.054], [-0.082, 5.659, 9.947], [0.075, 11.398, 10.036], [1.995, 7.096, 10.09], [-1.996, 7.196, 10.099], [0.067, 10.119, 12.098], [-1.833, 2.895, 12.085], [-0.089, 4.566, 12.152], [-0.614, 7.471, 12.605], [1.965, 4.767, 14.029], [-2.221, 4.877, 14.296], [2.013, 7.602, 14.907], [-2.235, 7.707, 15.161], [-0.164, 3.472, 15.989], [-0.145, 9.144, 16.035], [-0.126, 6.28, 16.904], [-0.142, 0.551, 17.035], [1.89, 3.357, 18.206], [-2.177, 3.378, 18.234], [-2.097, 6.227, 18.99], [1.837, 6.23, 18.972], [-0.107, 5.216, 20.742], [1.921, 2.362, 21.826], [3.879, 5.273, 20.709], [-2.113, 5.259, 23.749], [1.844, 8.033, 21.884]]}}], "notes_on_the_results": {"notes": ["in cell 1 the two interfaces together are rich in the semiconductor's anions, as the search could choose among a face's endings and add atoms; a real contact with fewer to draw on could have another barrier", "in cell 1 none of the contact's atoms is clear of the semiconductor's, so the Fermi level is the reacted layer's, which needn't be a metal", "in its cell the two crystals have mixed, so the interface isn't abrupt: the barrier there is that of the mixed layer found, and not of the contact's own crystal and face, and the interface energy includes the heat of that reaction, as far as this thin cell and short search let it go", "the search could add or remove atoms at the chemical potentials given, as if from a reservoir, and the interface energy includes what that gained; had the two crystals been their only source, with pure elements left over, the same cells would give −2.65 J/m², or less if those elements reacted in turn", "in cell 1 the thin contact has sheared, changed its structure or lost its order, as most atoms in its middle have left its crystal's sites, and the interface energy includes what that gained"]}, "run_times": ["structure search with the learned potential PET-MAD, 4 runs (78 to 196 atoms): 313 to 653 s each on 16 vCPUs (AMD EPYC, Intel Xeon).", "r²SCAN relaxation in our DFT code (78 atoms): 78 s on 16 vCPUs (Intel Xeon).", "r²SCAN single point in our DFT code (78 atoms): 181 s on 16 vCPUs (AMD EPYC)."]}